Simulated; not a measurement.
{"formula": "VCoNiGa", "space_group": "I-4m2", "property": "plasma frequency and Fermi velocity", "method": {"name": "r²SCAN", "program": "The DFT code and BoltzTraP2 26.3.1", "known_error": "In our tests on 28 metals, its plasma frequencies missed the measured ones by 13% in the median and were mostly too high, most of all in the magnets Fe and FeSn, at 1.7 and 2.6 times the measured."}, "notes": ["BoltzTraP2 interpolated the bands from 349 irreducible k-points. The sums over the Fermi surface are at 300 K, without spin–orbit coupling. The plasma frequency is Drude's, unscreened. All electrons are taken to have one mean free path λ, which isn't calculated. Correlations that make electrons heavier are left out.", "These are the figures of the magnetic order that is given, and can change much with that order.", "The remaining notes are on the crystal's structure and ground state.", "r²SCAN puts the magnetic metals Cr, Fe and Co too low in energy beside many of their compounds, so one that has been made can seem unstable, most of all where that element is among its competing phases.", "r²SCAN can give a metal moments that are too large, or that the real one lacks, and can choose the wrong order."], "caution": "The crystal's structure or ground state is in some doubt; see the notes after the results.", "structure": {"cell": {"a": 4.088, "c": 5.73}, "sites": [["V", "2a", 0, 0, 0], ["Co", "2c", 0, 0.5, 0.25], ["Ni", "2d", 0, 0.5, 0.75], ["Ga", "2b", 0, 0, 0.5]], "relaxed_in": "r²SCAN", "starting_structure": "a calculated one from the Alexandria database"}, "values": {"plasma_frequency_eV": 2.69, "rms_fermi_velocity_1e5_m_per_s": 2.08, "resistivity_times_mean_free_path_1e-16_ohm_m2": 15.4, "lowest_plasma_frequency_eV": 2.42, "highest_plasma_frequency_eV": 3.17, "resistivity_times_mean_free_path_along_best_axis_1e-16_ohm_m2": 11.6, "resistivity_times_mean_free_path_along_worst_axis_1e-16_ohm_m2": 18.4, "spin_polarisation_of_current_percent": 97}, "ground_state": {"method": "r²SCAN", "program": "dft", "energy_above_hull_meV_per_atom": 31, "magnetic_order": "ferromagnetic"}, "notes_on_the_results": {"notes": ["The plasma frequency is 2.42 eV in the ab plane and 3.17 along c, with a root mean square of 2.69.", "The resistivity times λ is 18.4 × 10⁻¹⁶ Ω m² in the ab plane and 11.6 along c, with a harmonic mean of 15.4.", "The mean plasma frequency is 2.68 eV for the majority spin and 0.31 eV for the minority spin, which add in squares. In these sums the two spins have 0.72 and 0.05 states per eV and atom, with root-mean-square velocities of 2.13 and 0.99 × 10⁵ m/s. With one relaxation time, the current's spin polarisation is 97%, in favour of the majority spin.", "The remaining notes are on the crystal's structure and ground state.", "The crystal's relaxation moved far from the starting structure.", "The crystal's structure is within 0.1 Å of space group F-43m."]}, "run_times": {"this_property": ["r²SCAN single point with band energies, 3 runs (4 atoms, 4,608 k-points, spin-polarised): from 18 s (bands at 163 k-points) to 26 s (bands at 349 k-points) on 16 vCPUs (AMD EPYC), summing to 66 s.", "BoltzTraP2, band interpolation and Boltzmann transport, 2 runs (4 atoms, 7 bands): 8 s (163 irreducible k-points) and 8 s (349 irreducible k-points) on 4 vCPUs (AMD EPYC).", "Together these used 19 vCPU-minutes."]}}